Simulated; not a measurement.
{"formula": "Li2CuP", "space_group": "P6_3/mmc", "property": "electric field gradients and quadrupole couplings", "method": {"name": "r²SCAN", "program": "dft", "known_error": "In our tests on 74 crystals, 83 quadrupole couplings of various elements lay typically 10% from the measured ones, and within 25% four times in five, though small ones can be far off."}, "notes": ["The gradients are for atoms at rest. Vzz is the tensor's principal value of largest size. A coupling is the size of eQVzz/h, for the isotope's tabulated quadrupole moment Q (Stone, IAEA, INDC(NDS)-0833, 2021)."], "caution": "Some of these results are doubtful; see the notes after them.", "values": {"sites": {"Li": {"Vzz_1e21_V_per_m2": 0.0}, "Cu": {"Vzz_1e21_V_per_m2": 9.39, "asymmetry": 0.0, "Vzz_axis": "along c", "isotope": "63Cu", "quadrupole_coupling_size_MHz": 49.9, "highest_NQR_line_MHz": 25.0}, "P": {"Vzz_1e21_V_per_m2": -0.24, "asymmetry": 0.0}}}, "structure": {"cell": {"a": 3.995, "c": 7.738}, "sites": [["Li", "4f", "1/3", "2/3", 0.585], ["Cu", "2b", 0, 0, 0.25], ["P", "2c", "1/3", "2/3", 0.25]], "relaxed_in": "r²SCAN", "starting_structure": "a measured one from the Crystallography Open Database"}, "ground_state": {"method": "r²SCAN", "program": "dft", "energy_above_hull_meV_per_atom": 0, "magnetic_order": "none"}, "notes_on_the_results": {"notes": ["By Löwdin's projections, Cu's d orbitals hold 9.79 electrons, and dxy + dx²−y² − (dxz + dyz)/2 − dz² is −0.05, with z along the axis of Vzz. These counts move charge from anions to cations, so they compare only between sites with like neighbours, and to about 0.03 electron. A positive imbalance makes Vzz more positive, but uneven p orbitals, which aren't counted, often outweigh it.", "At Li, Vzz is under 0.005 in size, and is counted as zero.", "At P, a coarser mesh of k-points may change the gradient by up to a quarter, or by 0.04 × 10²¹ V/m² where it is small.", "The remaining notes are on the crystal's structure and ground state.", "Learned potentials relaxed some other structures of this formula and put them higher, and DFT didn't calculate them, so one may still be lower."]}, "run_times": {"this_property": ["r²SCAN single point with electric field gradients (8 atoms, 4,851 k-points): 8 s on 16 vCPUs (AMD EPYC).", "r²SCAN single point with electric field gradients (8 atoms, 2,304 k-points): 13 s on 4 vCPUs (AMD EPYC).", "r²SCAN single point (8 atoms, 1,029 k-points): 13 s on 4 vCPUs (AMD EPYC).", "Together these used 3.9 vCPU-minutes."]}}